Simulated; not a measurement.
{"formula": "Ba4NiOs2O12", "space_group": "R-3m", "property": "Mössbauer parameters", "of": {"nucleus": "189Os"}, "method": {"name": "r²SCAN", "program": "dft", "known_error": "These runs use the DFT code's usual PAW data, as the ground state did."}, "notes": ["The parameters are for atoms at rest. Velocities are for the γ ray of 36.2 keV. They are calculated without the U, on the structure and in the magnetic order that r²SCAN+U gave. The coupling is eQVzz, for the ground level's tabulated quadrupole moment Q of +860 mb (Stone, IAEA, INDC(NDS)-0833, 2021).", "The hyperfine field rests on the calculated magnetic order, leaves out its orbital and dipolar parts, which can be as large, and isn't given as a value. It has hardly been tested at this nucleus, and may be several times off.", "The isomer shift is against a source of ¹⁸⁹Ir, from the density at the nucleus by a straight line that is fitted to the measured shifts of 5 sites. So few sites, none of them in an alloy, make the known error itself unsure, and three of them are complex ions, which we calculated in salts of our own choice. We haven't compared this nucleus's calculated couplings with measured ones.", "Spin–orbit coupling is left out, which can move the gradients at and beside Os. In our tests it moved some heavy elements' by next to nothing, and Bi's in Bi₂Se₃ by over half.", "The gradients are those of the magnetic state, whose order, uneven filling of the orbitals or slight distortion can give a site a gradient or an asymmetry that the structure's symmetry forbids.", "The gradient at Os depends on how its open d shell is filled, which spin–orbit coupling, left out here, can change. In our tests on four salts of Fe with nearly degenerate d orbitals, the splittings were mostly 1.6 to 3 times too large.", "The remaining notes are on the crystal's structure and ground state.", "The magnetic orders were compared without spin–orbit coupling, which is strong on Os, and can change which is lowest.", "r²SCAN+U can choose the wrong magnetic order, or give one to a crystal that really has none."], "caution": "The crystal's structure or ground state is in some doubt; see the notes after the results.", "values": {"sites": {"Os": {"isomer_shift_mm_per_s": -1.71, "quadrupole_coupling_mm_per_s": -4.13, "Vzz_1e21_V_per_m2": -5.8, "asymmetry": 0, "Vzz_axis": "along c", "contact_hyperfine_field_T": null}}}, "structure": {"cell": {"a": 5.694, "c": 27.623}, "sites": [["Ba", "6c", 0, 0, 0.1304], ["Ba", "6c", 0, 0, 0.2916], ["Ni", "3a", 0, 0, 0], ["Os", "6c", 0, 0, 0.4187], ["O", "18h", 0.1565, 0.8435, 0.4547], ["O", "18h", 0.1591, 0.8409, 0.623]], "relaxed_in": "r²SCAN+U (U = 2.4 eV on Ni)", "starting_structure": "a guess, made by putting other elements into another crystal's structure, and relaxing or resizing it with learned potentials"}, "ground_state": {"method": "r²SCAN+U", "program": "dft", "energy_above_hull_meV_per_atom": 0, "magnetic_order": "ferromagnetic"}, "notes_on_the_results": {"notes": ["At Os the calculation gives a contact hyperfine field of −25.1 T, counted as positive along the crystal's net spin moment.", "By Löwdin's projections in the DFT code, Os's d orbitals hold 5.52 electrons, and dxy + dx²−y² − (dxz + dyz)/2 − dz² is −0.09, with z along the axis of Vzz. These counts move charge from anions to cations, so they compare only between sites with like neighbours, and to about 0.03 electron. A positive imbalance makes Vzz more positive, but uneven p orbitals, which aren't counted, often outweigh it.", "The remaining notes are on the crystal's structure and ground state.", "The Os ions lie on a symmetry axis and, by a rough count from the net moment, may have their d level partly filled. Uniform strains that split it led to no clearly lower state, but no run started from a Jahn–Teller distortion that alternates from ion to ion. So r²SCAN+U could have missed a gap that needs such a distortion, or an order of the orbitals or charges.", "The electrons with a U may settle in several states, and this is the lowest that a search found in this cell.", "The crystal comes out as a metal with its U, which suits insulators: a U favours moments, and an order of charges or orbitals that would open a gap can be missed."]}, "run_times": {"this_property": ["r²SCAN single point with electric field gradients (19 atoms, 864 k-points, spin-polarised): 74 s on 16 vCPUs (Intel Xeon).", "r²SCAN single point with electric field gradients on a coarser k-mesh as a check (19 atoms, 392 k-points, spin-polarised): 76 s on 4 vCPUs (Intel Xeon).", "r²SCAN single point (19 atoms, 32 k-points, spin-polarised): 55 s on 4 vCPUs (Intel Xeon).", "r²SCAN single point, 2 runs (19 atoms, 392 k-points, spin-polarised): 58 to 60 s each on 16 vCPUs (Intel Xeon).", "Together these used 60 vCPU-minutes."]}}